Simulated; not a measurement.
{"formula": "La2CuTiSe5", "space_group": "Cmc2_1", "property": "band gap", "method": {"name": "HSE06, without phonons or spin–orbit coupling", "program": "dft", "known_error": "In our tests on 44 magnetic insulators of 3d metals, HSE06 missed the measured gap, mostly an edge of absorption, by 0.7 eV on average, and was usually too wide."}, "notes": ["Whether the gap is direct is judged in the zone of the magnetic cell, which is twice as large as the crystal's primitive cell and folds its bands.", "HSE06 can hold up moments and open a false gap in a compound that is really a metal, as many with one d electron or a mixed valence are.", "The remaining notes are on the crystal's structure and ground state.", "r²SCAN can choose the wrong magnetic order, or give one to a crystal that really has none."], "values": {"band_gap_eV": 1.23, "gap_type": "indirect", "least_direct_gap_eV": 1.37, "sizes_of_the_largest_moments_within_atomic_spheres_μB": {"Ti": 0.81}}, "structure": {"cell": {"a": 4.068, "b": 17.405, "c": 11.926}, "sites": [["La", "4a", 0, 0.1169, 0], ["La", "4a", 0, 0.1266, 0.3851], ["Cu", "4a", 0, 0.4303, 0.2499], ["Ti", "4a", 0, 0.1893, 0.6825], ["Se", "4a", 0, 0.0493, 0.6468], ["Se", "4a", 0, 0.2919, 0.0348], ["Se", "4a", 0, 0.3038, 0.333], ["Se", "4a", 0, 0.3475, 0.6894], ["Se", "4a", 0, 0.499, 0.9215]], "relaxed_in": "r²SCAN", "starting_structure": "a calculated one from the Alexandria database"}, "ground_state": {"method": "r²SCAN", "program": "dft", "energy_above_hull_meV_per_atom": 16, "band_gap_eV": 0.78, "magnetic_order": "antiferromagnetic"}, "run_times": {"this_property": ["HSE06 single point with band energies, 2 runs (36 atoms, 8 k-points, bands at 8 k-points, spin-polarised): 3.0 to 5.8 min each on 32 vCPUs.", "PBEsol+U single point, 2 runs (36 atoms, 4 k-points, spin-polarised): 36 to 65 s each on 4 vCPUs (Intel Xeon).", "PBEsol+U search for the lowest filling of the orbitals (36 atoms, 4 k-points, spin-polarised, light settings): 12 min on 4 vCPUs (Intel Xeon).", "Together these used 5.6 vCPU-hours."]}}